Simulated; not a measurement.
{"formula": "C12H9ClN4O6", "space_group": "P2_1", "property": "spin–orbit splittings at the band edges", "method": {"name": "r²SCAN with spin–orbit coupling", "program": "dft", "known_error": "In our tests on 11 semiconductors with no atom heavier than tellurium, r²SCAN's split-off energies were typically 5% under the measured ones (in Carrier and Wei, arXiv:cond-mat/0403409), while its gaps are usually too narrow, and its spin splittings have had only one test against measurement (Sakano et al., arXiv:1205.3005)."}, "notes": ["The bands, and so the gap, were made self-consistent with spin–orbit coupling, with no atom moved.", "Coordinates of k are in the reciprocal axes of the conventional cell.", "The remaining notes are on the crystal's structure and ground state.", "In a crystal of molecules, the gap in r²SCAN+rVV10 was typically 35 to 45% narrower than by G₀W₀ in our tests."], "structure": {"cell": {"a": 3.623, "b": 12.574, "c": 14.163, "beta": 94.41}, "sites": [["C", "2a", 0.0234, 0, 0.4404], ["C", "2a", 0.0451, 0.3554, 0.125], ["C", "2a", 0.0503, 0.0332, 0.8127], ["C", "2a", 0.0751, 0.4295, 0.1977], ["C", "2a", 0.1148, 0.8578, 0.2969], ["C", "2a", 0.0988, 0.5216, 0.655], ["C", "2a", 0.1243, 0.8883, 0.9607], ["C", "2a", 0.1931, 0.9052, 0.4623], ["C", "2a", 0.2052, 0.0649, 0.901], ["C", "2a", 0.2438, 0.833, 0.3889], ["C", "2a", 0.2487, 0.9927, 0.9763], ["C", "2a", 0.4246, 0.0192, 0.0728], ["H", "2a", 0.0174, 0.5586, 0.5055], ["H", "2a", 0.0237, 0.0879, 0.7537], ["H", "2a", 0.1444, 0.8023, 0.2393], ["H", "2a", 0.1455, 0.2748, 0.135], ["H", "2a", 0.1559, 0.8324, 0.0185], ["H", "2a", 0.3201, 0.6676, 0.6325], ["H", "2a", 0.2934, 0.8862, 0.5342], ["H", "2a", 0.3599, 0.6243, 0.7498], ["H", "2a", 0.2739, 0.452, 0.8212], ["O", "2a", 0.1934, 0.4539, 0.3584], ["O", "2a", 0.4154, 0.1067, 0.1098], ["O", "2a", 0.4332, 0.3164, 0.2944], ["O", "2a", 0.4138, 0.4351, 0.8872], ["O", "2a", 0.5052, 0.6779, 0.341], ["O", "2a", 0.517, 0.7108, 0.4917], ["N", "2a", 0.0543, 0.4491, 0.7244], ["N", "2a", 0.2449, 0.3978, 0.2903], ["N", "2a", 0.264, 0.6127, 0.6813], ["N", "2a", 0.431, 0.7344, 0.4082], ["Cl", "2a", 0.3512, 0.1952, 0.9109]], "relaxed_in": "r²SCAN+rVV10", "starting_structure": "a measured one from the Crystallography Open Database"}, "values": {"r²SCAN_gap_without_the_coupling_eV": 2.1, "r²SCAN_gap_with_the_coupling_eV": 2.1, "valence_top_at": "zone-boundary point k = (0.5, 0, 0)", "conduction_bottom_at": "zone-boundary point k = (0.5, 0, 0)", "valence_spin_splitting_meV": 0, "valence_spin_splitting_coefficient_α_eV_Å": "under 0.05", "conduction_spin_splitting_meV": 0, "conduction_spin_splitting_coefficient_α_eV_Å": "under 0.05"}, "ground_state": {"method": "r²SCAN+rVV10", "program": "dft", "energy_above_hull_meV_per_atom": 411, "magnetic_order": "none"}, "notes_on_the_results": {"notes": ["Without the coupling, neither edge is a threefold level that lies clear of the other bands, so no split-off energy is given.", "Spins at the valence edge: the band's two branches lie within 1 meV of each other. Near the zone-boundary point k = (0.5, 0, 0) they have no splitting that is linear in k, or one with a coefficient under 0.05 eV Å.", "Spins at the conduction edge: the band's two branches lie within 1 meV of each other. Near the zone-boundary point k = (0.5, 0, 0) they have no splitting that is linear in k, or one with a coefficient under 0.05 eV Å.", "The remaining notes are on the crystal's structure and ground state.", "Its volume ends 5% smaller than in the measured structure from which it began. The calculation leaves out thermal and zero-point expansion."]}, "run_times": {"this_property": ["r²SCAN single point, 2 runs (64 atoms): 7 s (20 k-points) and 15 s (64 k-points) on 16 vCPUs (AMD EPYC).", "r²SCAN single point with band energies, 2 runs (64 atoms, 20 k-points): 60 s (bands at 40 k-points) and 68 s (bands at 68 k-points) on 16 vCPUs (Intel Xeon).", "r²SCAN+SOC single point with band energies (64 atoms, 20 k-points, with a search for the band edges over many further k-points): 1.9 min on 16 vCPUs (AMD EPYC).", "Together these used 70 vCPU-minutes."]}}